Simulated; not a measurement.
{"formula": "AsPO4", "space_group": "Pnma", "property": "effective masses", "method": {"name": "r²SCAN+rVV10 without spin–orbit coupling or phonons, as the bare bands' conductivity masses, averaged over each edge's carriers at 300 K", "program": "Our DFT code and BoltzTraP2 26.3.1"}, "notes": ["The layers lie in the bc plane.", "A carrier's mass is the harmonic mean over directions.", "The distance to the next band is the least at one k-point, among the states within 0.1 eV of the edge.", "Coordinates of k are in the reciprocal axes of the conventional cell.", "The remaining notes are on the crystal's structure and ground state.", "The gap in r²SCAN+rVV10 is typically 20 to 30% too narrow, by our tests."], "caution": "Some of these results are doubtful; see the notes after them.", "values": {"electron_mass_mₑ": 1.3, "electron_masses_by_direction_mₑ": {"along a": 0.83, "along b": 1.1, "along c": 4.2}, "electron_mass_within_layers_mₑ": 1.7, "electron_density_of_states_mass_mₑ": 4.0, "effective_density_of_conduction_states_at_300_K_per_cm3": 2e+20, "conduction_bottom_at": "near k = (0, 0.4, 0.29)", "distance_to_the_next_conduction_band_eV": 0.0, "hole_mass_mₑ": 4.2, "hole_masses_by_direction_mₑ": {"along b": 3.1, "along a": 3.5, "along c": 9.3}, "hole_mass_within_layers_mₑ": 4.6, "hole_density_of_states_mass_mₑ": 6.4, "effective_density_of_valence_states_at_300_K_per_cm3": 4.1e+20, "valence_top_at": "Γ", "distance_to_the_next_valence_band_eV": 0.0}, "structure": {"cell": {"a": 8.301, "b": 5.04, "c": 7.107}, "sites": [["As", "4c", 0.2495, 0.25, 0.1998], ["P", "4c", 0.0781, 0.25, 0.819], ["O", "4c", 0.2333, 0.25, 0.9457], ["O", "4c", 0.4208, 0.25, 0.5826], ["O", "8d", 0.0971, 0.0043, 0.6863]], "relaxed_in": "r²SCAN+rVV10", "starting_structure": "a measured one from the Crystallography Open Database"}, "ground_state": {"method": "r²SCAN+rVV10", "program": "our DFT code", "energy_above_hull_meV_per_atom": 0, "magnetic_order": "none"}, "notes_on_the_results": {"notes": ["HSE06 puts the conduction bottom near k = (0, 0.36, 0.19), so the electrons' masses may differ from these.", "HSE06 puts the valence top near k = (0, 0.36, 0.19), so the holes' masses may differ from these.", "The remaining notes are on the crystal's structure and ground state.", "An estimate puts this formula's other structure higher. It rests on a stored DFT result in VASP's r²SCAN+D4, shifted by a fit to the scale of our DFT code's r²SCAN+rVV10. Only the shift depends on a structure that a learned potential relaxed."], "on_the_method": {"known_error": "We have no test on bands as narrow as its holes', whose masses depend strongly on the functional, and whose real carriers often hop as small polarons, while in our tests the electrons' masses of 12 semiconductors were 8% off HSE06's."}}, "run_times": {"this_property": ["Our DFT code, r²SCAN+rVV10 single point with band energies, 6 runs (24 atoms, 36 k-points): from 9 s (bands at 45 k-points) to 50 s (bands at 162 k-points) on 16 vCPUs, summing to 2.5 min.", "Our DFT code, r²SCAN+rVV10 single point with band energies (24 atoms, 36 k-points, bands at 1 k-point): 12 s on 4 vCPUs (AMD EPYC).", "BoltzTraP2, band interpolation and Boltzmann transport (24 atoms, 12 bands, 703 irreducible k-points): 48 s on 4 vCPUs (AMD EPYC).", "Together these used 45 vCPU-minutes."]}}